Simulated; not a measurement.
{"formula": "MgO2", "space_group": "Pa-3", "property": "point defect", "of": {"defect": "O vacancy"}, "method": {"name": "DD-RSH-CAM supercell at one k-point, with the atoms held where r²SCAN left them after a search in PBEsol, and corrected for its size", "program": "VASP 6.6.1, with our DFT code for the band gap and the permittivities, and pydefect 0.10.1 for the correction", "known_error": "Seven anion vacancies' levels were 0.2 eV from measured ones on average."}, "notes": ["Charges from +2 to −2 were calculated, in a supercell of 96 atoms whose images lie 9.7 Å apart. There, at one mean-value k-point, away from Γ, VASP relaxed eight defect structures with PBEsol, and then, with r²SCAN, the best at each charge that the defect held. A relaxation stops, often at its first step in the second functional, once it is predicted to gain under 4 meV more in the first or 8 meV in the second, and that gain is counted. One that runs out of steps may have up to 50 meV left. The size correction (after Kumagai and Oba) uses a static permittivity of 6.3.", "The remaining notes are on the crystal's structure and ground state.", "The gap in r²SCAN is typically 20 to 30% too narrow, by our tests."], "caution": "Some of these results are doubtful; see the notes after them.", "values": {"host_band_gap_eV": 9.28, "stable_charges": [0, -1, -2], "transition_levels": [{"charges": "0/-1", "above_valence_band_eV": 5.15, "below_conduction_band_eV": 4.13}, {"charges": "-1/-2", "above_valence_band_eV": 5.88, "below_conduction_band_eV": 3.4}]}, "structure": {"cell": {"a": 4.834}, "sites": [["Mg", "4a", 0, 0, 0], ["O", "8c", 0.4112, 0.4112, 0.4112]], "relaxed_in": "r²SCAN", "starting_structure": "a calculated one from the Materials Project"}, "ground_state": {"method": "r²SCAN", "program": "our DFT code", "energy_above_hull_meV_per_atom": 121, "magnetic_order": "none"}, "notes_on_the_results": {"notes": ["VASP then ran DD-RSH-CAM on three of the defect's structures and on the perfect cell, with the atoms held. Those are the states that were stable in r²SCAN or might become so, and the hybrid hasn't tested any other charge. The valence-band top is the perfect cell's highest level, moved by r²SCAN's step from its k-point to the true top, and the gap of 9.3 eV is DD-RSH-CAM's by our DFT code. DD-RSH-CAM's share of exact exchange falls from 100% at short range to 35% at long range, which is the inverse of the crystal's electronic permittivity, and is half way between at 0.3 Å.", "As the Fermi level rises through the gap, the defect's charge goes from 0 to −1, then −2. (0/−1) lies 5.15 eV above the valence-band top and 4.13 eV below the conduction-band bottom. (−1/−2) lies 5.88 eV above the valence-band top and 3.40 eV below the conduction-band bottom. No positive state was found to be stable in the gap.", "Counting from the valence-band top, the study from r²SCAN's energies, in HSE06's gap of 6.4 eV, has (0/−1) at 3.25 eV; (−1/−2) at 4.30 eV. That puts (0/−1) 3.11 eV and (−1/−2) 2.05 eV below HSE06's conduction-band bottom.", "At a charge of 0, its nearest O (at first 1.49 Å away) moves about 0.75 Å inwards. At a charge of −1, with one unpaired electron and 93% of the atoms' spin on two O, its nearest O (at first 1.49 Å away) moves about 0.75 Å inwards. At a charge of −2, its nearest O (at first 1.49 Å away) moves about 0.5 Å inwards.", "At a charge of −2, DD-RSH-CAM leaves a force of 1.4 eV/Å, net of any in the perfect cell, on an atom, so that state might gain up to some tenths of an eV by relaxing.", "In the study in r²SCAN, the last electron at a charge of −1 and −2 is bound hardly more deeply, if at all, than one that traps itself in the perfect crystal, which gains 3.11 eV with its self-interaction avoided. So it may belong or pass to the host, and those charges may not be stable. In our tests on nine oxides of Zn, Cd or main-group metals, DD-RSH-CAM's gap was always wider than the measured one, by 0.7 eV on average. So this gap may be too wide, and levels may lie nearer one edge or both than is given."]}, "run_times": {"this_property": ["Our DFT code, r²SCAN DFPT permittivity and Born charges with their ground state (12 atoms, 5×5×5 k-mesh, further k-points of its own for the field's response): 9 s on 4 vCPUs (AMD EPYC).", "Our DFT code, RPA@r²SCAN dielectric matrix at one q-point with its ground state (12 atoms, 4 k-points, 1,014 empty bands, 150 eV screening cutoff): 7 s on 16 vCPUs (AMD EPYC).", "Our DFT code, DD-RSH-CAM single point (12 atoms, 54 k-points): 13 s on 16 vCPUs (AMD EPYC).", "Our DFT code, DD-RSH-CAM's screened stand-in single point with band energies (12 atoms, 54 k-points, bands at 2 k-points): 16 s on 16 vCPUs (AMD EPYC).", "Our DFT code, r²SCAN single point (12 atoms, 5×5×5 k-mesh): 5 s on 4 vCPUs (AMD EPYC).", "Our DFT code, HSE06 single point with band energies (12 atoms, 54 k-points, bands at 2 k-points): 20 s on 16 vCPUs (AMD EPYC).", "Our DFT code, r²SCAN single point with band energies (12 atoms, 250 k-points, bands at 4 k-points): 7 s on 4 vCPUs (AMD EPYC).", "Our DFT code, r²SCAN DFPT Γ-point phonons, permittivity and Born charges with their ground state (12 atoms, 5×5×5 k-mesh, further k-points of its own for the field's response): 13 s on 16 vCPUs (AMD EPYC).", "pydefect, finite-size charge corrections, 11 runs: 2 s each on 4 vCPUs, summing to 22 s.", "Its runs, timed or not, include those on the perfect crystal, and the semilocal search for the defect's structures."]}}